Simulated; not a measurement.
{"formula": "NaYTeS", "space_group": "R3m", "property": "effective masses", "method": {"name": "r²SCAN+rVV10 without spin–orbit coupling or phonons, as the bare bands' conductivity masses, averaged over each edge's carriers at 300 K", "program": "The DFT code and BoltzTraP2 26.3.1", "known_error": "In our tests against HSE06 with spin–orbit coupling, r²SCAN's mean masses were 8% off for the electrons of 12 semiconductors and 13% off for the holes of nine, which were mostly too light."}, "notes": ["A carrier's mass is the harmonic mean over directions.", "The distance to the next band is the least at one k-point, among the states within 0.1 eV of the edge.", "Spin–orbit coupling on its heavy atoms can change the masses markedly.", "Spin–orbit coupling splits a degenerate valence top, and can make the holes' density-of-states mass lighter.", "Coordinates of k are in the reciprocal axes of the conventional cell.", "The remaining notes are on the crystal's structure and ground state.", "The gap in r²SCAN+rVV10 is typically 20 to 30% too narrow, by our tests.", "With spin–orbit coupling a gap in r²SCAN+rVV10 is usually too narrow, so it needn't be nearer the real one than the gap without."], "values": {"electron_mass_mₑ": 0.54, "electron_masses_by_direction_mₑ": {"in the ab plane": 0.48, "along c": 0.71}, "electron_density_of_states_mass_mₑ": 1.5, "effective_density_of_conduction_states_at_300_K_per_cm3": 4.5e+19, "conduction_bottom_at": "zone-boundary point k = (0, 0.5, 1)", "distance_to_the_next_conduction_band_eV": 2.07, "hole_mass_mₑ": 0.65, "hole_masses_by_direction_mₑ": {"in the ab plane": 0.45, "along c": 4.9}, "hole_density_of_states_mass_mₑ": 1.5, "effective_density_of_valence_states_at_300_K_per_cm3": 4.6e+19, "valence_top_at": "Γ", "distance_to_the_next_valence_band_eV": 0.0}, "structure": {"cell": {"a": 4.166, "c": 21.139}, "sites": [["Na", "3a", 0, 0, 0], ["Y", "3a", 0, 0, 0.4825], ["Te", "3a", 0, 0, 0.2378], ["S", "3a", 0, 0, 0.7499]], "relaxed_in": "r²SCAN+rVV10", "starting_structure": "a calculated one from the Open Quantum Materials Database"}, "ground_state": {"method": "r²SCAN+rVV10", "program": "dft", "energy_above_hull_meV_per_atom": 41, "magnetic_order": "none"}, "notes_on_the_results": {"notes": ["Two bands meet at the valence top, to within 5 meV."]}, "run_times": {"this_property": ["r²SCAN+rVV10 single point with band energies, 6 runs (4 atoms, 108 k-points): from 11 s (bands at 58 k-points) to 39 s (bands at 320 k-points) on 4 vCPUs (Intel Xeon), summing to 2.8 min.", "BoltzTraP2, band interpolation and Boltzmann transport (4 atoms, 3 bands, 747 irreducible k-points): 35 s on 4 vCPUs (AMD EPYC).", "Together these used 13 vCPU-minutes."]}}